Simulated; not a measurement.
{"formula": "HfV2", "space_group": "Fd-3m", "property": "relaxed structure and ground state", "method": {"name": "PBE", "program": "dft", "in_general": "The crystal is relaxed with density functional theory in a plane-wave PAW code, using PBE, a GGA functional, with spin. DFT starts from a learned potential's guess (PET-MAD or PET-OMat) where that lies near the starting structure, and from the starting structure too where the guess goes far. A few collinear magnetic orders are tried wherever a moment survives, and the relaxation keeps the starting symmetry unless such an order lowers it. All this is at 0 K, for perfectly ordered crystals, without zero-point energy, spin–orbit coupling, a Hubbard U or long-range dispersion forces."}, "values": {"volume_Å3_per_atom": 16.33, "density_g_per_cm3": 9.5, "formation_energy_eV_per_atom": 0.037, "band_gap_eV": 0.0, "magnetic_order": "none"}, "structure": {"origin_choice": 2, "cell": {"a": 7.319}, "sites": [["Hf", "8a", 0.125, 0.125, 0.125], ["V", "16d", 0.5, 0.5, 0.5]], "relaxed_in": "PBE", "starting_structure": "a measured one from the Crystallography Open Database", "before_relaxation": {"space_group": "Fd-3m", "origin_choice": 2, "cell": {"a": 7.387}, "sites": [["Hf", "8a", 0.125, 0.125, 0.125], ["V", "16d", 0.5, 0.5, 0.5]]}}, "measured": ["Measured at an unlisted temperature: a = 7.387 Å (Rapp and Benediktsson, Physics Letters A 74, 449, 1979; COD 1538991). The relaxed volume is 2.7% smaller."], "notes_on_the_results": {"notes": ["Relaxed HfV₂: space group Fd-3m, 6 atoms in the primitive cell, 16.33 Å³ per atom, 9.50 g/cm³", "Neighbours: Hf has 12 V at 3.03 Å and 4 Hf at 3.17 Å. V has 6 V at 2.59 Å and 6 Hf at 3.03 Å [icosahedron].", "Formation energy: 0.037 eV per atom, from hcp Hf (space group P6_3/mmc) and bcc V (space group Im-3m).", "Magnetism: no moments. No lower state came from starting with parallel or opposed spins.", "Band gap (PBE): none, so it is a metal. The density of states at the Fermi level, averaged over about 0.1 eV, is 2.50 per eV per atom."]}, "run_times": {"this_calculation": ["PBE single point, 12 runs: from 4 s (6 atoms, 7×7×7 k-mesh, light settings) to 2.1 min (12 atoms, 256 k-points, spin-polarised, light settings) on 4 vCPUs, summing to 8.1 min.", "PBE relaxation (6 atoms, 7×7×7 k-mesh, 5 steps): 19 s on 4 vCPUs (Intel Xeon).", "PBE single point with band energies (6 atoms, 432 k-points, bands at 96 k-points): 6 s on 4 vCPUs (AMD EPYC).", "Together these used 34 vCPU-minutes."]}}